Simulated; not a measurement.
{"material": "amorphous Sn₆₂Ga₂₀Hf₁₀Si₈ oxide", "nominal_atomic_percent": {"Ga": 6.9, "Hf": 3.45, "O": 65.52, "Si": 2.76, "Sn": 21.38}, "how_its_cells_were_made": "The learned potential PET-MAD-S 1.6 cooled 6 melts of about 100 atoms (starting temperature 3200 to 3800 K) at 70 to 84 K/ps, with its pressure corrected to DFT's, to 45% of their starting temperature, and then to 300 K in a few ps. VASP, in r²SCAN+rVV10 without spin, then relaxed each glass's atoms and volume at 0 K. Springs kept the hot anions from pairing. So fast a quench leaves more disorder than a real glass has, and the composition may really crystallise or unmix.", "cell": "Number 2 of 6. One cell's values scatter about the glass's.", "atoms_in_the_cell": {"Ga": 8, "Hf": 3, "O": 66, "Si": 2, "Sn": 22}, "structure": {"method": "A learned potential's quench, last relaxed in r²SCAN+rVV10 by our DFT code.", "cubic_cell_side_angstrom": 10.864, "positions_angstrom": {"Ga": [[7.09, 9.0, 9.32], [3.02, 0.67, 1.95], [4.3, 8.2, 8.87], [5.24, 0.47, 6.48], [10.76, 8.11, 1.24], [1.66, 2.42, 10.66], [5.25, 9.59, 0.78], [0.75, 1.86, 7.59]], "Hf": [[4.05, 0.85, 9.41], [6.38, 4.25, 4.0], [6.15, 3.14, 0.48]], "O": [[2.34, 5.57, 5.72], [4.42, 0.09, 4.88], [3.09, 2.76, 9.54], [7.72, 2.8, 7.61], [0.32, 6.45, 0.55], [2.62, 8.18, 8.1], [9.49, 0.63, 9.44], [7.08, 10.21, 3.21], [9.77, 0.13, 3.89], [7.21, 5.2, 0.52], [10.12, 9.81, 0.8], [4.99, 1.79, 7.8], [4.45, 10.46, 2.17], [4.23, 4.25, 0.8], [3.23, 2.41, 2.73], [0.17, 2.9, 9.35], [5.84, 8.11, 7.91], [3.68, 6.75, 9.96], [9.37, 8.55, 4.19], [8.69, 7.98, 1.63], [1.71, 5.19, 9.48], [6.47, 3.14, 2.39], [9.91, 1.81, 6.84], [6.48, 8.64, 5.15], [5.94, 3.26, 5.61], [1.46, 3.57, 7.26], [7.85, 5.1, 5.29], [3.93, 4.57, 7.57], [1.54, 0.79, 6.15], [8.68, 1.21, 1.57], [5.61, 4.16, 9.5], [5.28, 5.99, 5.25], [2.61, 0.69, 0.2], [6.83, 5.5, 7.73], [2.27, 5.32, 2.77], [7.68, 2.67, 10.24], [0.54, 2.74, 3.87], [0.2, 6.82, 8.24], [9.04, 9.96, 6.75], [0.88, 8.25, 2.75], [8.4, 2.81, 4.27], [9.31, 4.89, 9.59], [3.93, 10.4, 7.58], [7.0, 9.88, 0.24], [0.28, 9.5, 8.4], [1.82, 3.73, 1.11], [10.38, 5.63, 3.54], [1.83, 0.14, 3.34], [8.55, 7.88, 8.95], [4.44, 4.68, 3.26], [10.09, 4.83, 6.62], [4.4, 9.63, 10.05], [7.08, 0.58, 6.0], [0.8, 8.92, 5.89], [8.58, 7.28, 6.26], [1.69, 0.63, 8.73], [5.48, 8.16, 2.03], [3.54, 8.16, 4.21], [6.78, 10.62, 8.54], [7.25, 6.14, 3.21], [0.29, 1.36, 0.51], [6.48, 7.43, 10.33], [5.23, 1.43, 10.85], [9.89, 3.54, 1.54], [1.33, 8.8, 10.78], [3.25, 3.05, 5.47]], "Si": [[3.26, 4.04, 2.14], [2.74, 4.2, 6.47]], "Sn": [[9.48, 2.34, 10.71], [1.63, 7.21, 9.66], [6.97, 6.95, 1.43], [1.99, 9.92, 7.22], [7.65, 5.91, 9.51], [9.74, 2.07, 3.05], [9.89, 8.26, 7.45], [8.29, 0.79, 7.78], [5.83, 3.61, 7.53], [3.68, 4.69, 9.69], [5.07, 9.38, 3.8], [8.91, 6.57, 4.32], [8.08, 10.0, 4.96], [8.85, 3.46, 6.07], [0.4, 10.55, 10.15], [6.53, 6.99, 6.39], [8.35, 10.09, 1.65], [2.17, 1.77, 4.5], [3.5, 6.22, 4.27], [0.4, 9.57, 4.04], [0.03, 4.77, 8.4], [0.41, 4.98, 1.93]]}}, "density": {"method": "The volume that VASP's r²SCAN+rVV10 gave after the learned potential's quench.", "known_error": "It was 4% from the measured density (root mean square) in 45 oxide glasses and dense films.", "g_per_cm3": 6.24}, "thermal_conductivity": {"method": "Calculated by the harmonic theory of Allen and Feldman, in r²SCAN+rVV10 without spin, by our plane-wave PAW DFT code. That relaxed the cell's atoms again at its volume, to 0.003 eV/Å, and found its force constants by perturbation theory, at 500 eV and Γ. They were interpolated to 4×4×4 wavevectors, with the long-ranged forces of the Born charges. A mode's diffusivity sums its couplings to the others by the heat flux, and we gave that sum's delta function a Gaussian's standard deviation of 1.1 meV, which is four spacings of the lower half of the modes. The modes have Bose–Einstein statistics, and the structure is frozen at every temperature. Anharmonicity, the long free paths of sound waves, any electrons' heat and a film's interfaces are left out.", "known_error": "It usually reads low, and it failed its check on films. For about 55 bulk oxide glasses at room temperature, it gave a median 0.8 of the measured value, and 0.65 to 1.1 for eight in ten. About a quarter of those were measured as diffusivities, which we multiplied by our own heat capacities. For 19 oxide and nitride films the median was 0.8 too, but that range was 0.5 to 1.6, and it predicted the changes between one laboratory's films no better than assuming none. In–Zn and In–Ga–Zn oxides read 0.45 to 0.75, and no oxide of Hf or Zr could be checked. Other temperatures are nearly unchecked, and the cold values can be much lower still, as Si₃N₄'s was at 100 K.", "at_300_k_w_per_m_k": 0.708, "along_x_y_and_z_at_300_k_w_per_m_k": [0.628, 0.709, 0.786], "by_temperature_w_per_m_k": {"100 K": 0.381, "150 K": 0.507, "200 K": 0.597, "250 K": 0.661, "300 K": 0.708, "400 K": 0.766, "500 K": 0.8, "600 K": 0.82}}, "dielectric_response": {"method": "Perturbation theory in r²SCAN+rVV10 by our DFT code, on a shifted 2×2×2 mesh, with the ions' part from the harmonic modes at Γ. One soft mode can dominate that part in a cell.", "known_error": "These weren't themselves checked against measurements. In 356 oxide cells both constants were a median 2% above those of a method in VASP, whose static constant erred by about 25% against measured oxides. That one was 1.6 to 1.8 times too high for five of nine films with much La or Zr, and only 0.4 to 0.6 of the four highest measured constants, those of Nb₂O₅, SrTa₂O₆, LaLuO₃ and a bismuth borate.", "electronic_dielectric_constant": 3.97, "static_dielectric_constant": 13.5, "mean_born_charges_e": {"Ga": 3.02, "Hf": 5.02, "O": -2.05, "Si": 3.6, "Sn": 4.05}}, "run_times": ["r²SCAN+rVV10 relaxation, perturbation theory with a field and Allen–Feldman sums in our DFT code (101 atoms): 681 s on 16 vCPUs (AMD EPYC)."]}